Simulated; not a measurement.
{"formula": "TiTe2", "space_group": "P-3m1", "property": "core-level shift in X-ray photoemission", "of": {"line": "Te 3d", "reference": "NiTe₂, in space group 164"}, "method": {"name": "r²SCAN without spin–orbit coupling, with a core electron lifted to the Fermi level on one atom in a supercell of 54 atoms, and the valence electrons relaxed (ΔSCF). Our own script subtracts the reference crystal's result", "program": "VASP 6.6.1", "known_error": "In our tests on 43 lines of metals it missed the measured shifts by 0.3 eV on average, and Pd's and Pt's in intermetallics were about 0.6 too high."}, "notes": ["A positive shift is a higher binding energy than the reference's. The initial-state part is from the level's depth in the ground state, and the screening part is positive where the hole is screened less well than in the reference. Satellites, vibrations and surfaces are left out.", "The level's depth is from the crystal's own cell, and the screening part from two runs of the supercell with the same settings, with the hole and without. There the hole's atom is a species of its own, and the others may have softer PAW files.", "The reference was calculated at its measured structure."], "caution": "The crystal's structure or ground state is in some doubt; see the notes after the results.", "values": {"binding_energy_from_the_fermi_level_eV": 572.11, "binding_energy_shift_eV": -0.51, "initial_state_part_eV": -0.91, "screening_part_eV": 0.39, "counted_from": "the Fermi level", "reference_counted_from": "the Fermi level"}, "structure": {"cell": {"a": 3.78, "c": 6.622}, "sites": [["Ti", "1a", 0, 0, 0], ["Te", "2d", "1/3", "2/3", 0.2565]], "relaxed_in": "r²SCAN+rVV10", "starting_structure": "a measured one from the Crystallography Open Database"}, "ground_state": {"method": "r²SCAN+rVV10", "program": "our DFT code", "energy_above_hull_meV_per_atom": 0, "magnetic_order": "none"}, "notes_on_the_results": {"notes": ["The remaining notes are on the crystal's structure and ground state.", "Only estimates put some other structures of this formula higher, so one may still be lower. They rest on stored DFT results in our DFT code's r²SCAN, shifted by a fit to the scale of our DFT code's r²SCAN+rVV10. Only the shift depends on structures that a learned potential relaxed."]}, "run_times": {"this_property": ["VASP, r²SCAN ground state with its core levels, 2 runs (3 atoms): 80 s (3,000 k-points) and 87 s (3,757 k-points) on 16 vCPUs (AMD EPYC).", "VASP, r²SCAN ΔSCF core-level binding energy from a ground state and a core-hole run, 2 runs (54 atoms): 10 min (25 k-points) and 18 min (18 k-points) on 16 vCPUs.", "Together these used 8.3 vCPU-hours.", "Its runs, timed or not, include those on its reference."]}}